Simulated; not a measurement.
{"formula": "Mn2NiPtN", "space_group": "P4/mmm", "property": "magnetic ground state among collinear orders", "method": {"name": "r²SCAN", "program": "dft", "known_error": "On metals of V to Ni other than oxides and halides in our tests, it told rightly whether a magnet has a net moment or is an antiferromagnet in 82 of 96, made strong magnets' net moments 14% too large on average, and gave moments to 13 of 22 that have no magnetic order. Its competing phases and elements may have used any of our builds. Put on one zero, their energies agreed within 0.13 meV per atom in nine of ten, but about one magnetic run in fifty ended in another state."}, "notes": ["The moments are spins alone, and a site's is that within a sphere whose radius is about 0.4 of its atom's shortest bond.", "The values with spin–orbit coupling rest on a further run, with no atom moved and the spins started along c. All the others leave it out.", "Plain r²SCAN's moments in the antiferromagnetic metals that we tested were about right where the measured ones are large, but 1 to 2 μB too high where those are about 2 μB or less. Plain r²SCAN also gives moments, small or large, to many metals that have no magnetic order.", "r²SCAN's large moments on Mn made several metals' volumes over 5% too large in our tests."], "caution": "Some of these results are doubtful; see the notes after them.", "structure": {"cell": {"a": 3.952, "c": 3.787}, "sites": [["Mn", "2e", 0, 0.5, 0.5], ["Ni", "1a", 0, 0, 0], ["Pt", "1c", 0.5, 0.5, 0], ["N", "1b", 0, 0, 0.5]], "relaxed_in": "r²SCAN", "starting_structure": "a calculated one from the Alexandria database"}, "values": {"magnetic_order": "antiferromagnetic", "kind_of_order_is_decided_in_this_method": true, "net_moment_μB_per_formula_unit": 0.0, "site_moments_μB": {"Mn": [3.23, -3.23]}, "with_spin_orbit": {"sizes_of_spin_moments_μB": {"Mn": 3.22}}, "without_it_on_the_same_k_points": {"sizes_of_spin_moments_μB": {"Mn": 3.23}}, "list_of_orders": [{"order": "the ground state's order (spins opposed in all of the Mn–Mn pairs at 2.82 Å, all at 3.77 Å, none of the other Mn–Mn pairs at 3.98 Å and none of the bridged Mn–Mn pairs at 3.98 Å)", "energy_meV_per_magnetic_atom": -115}, {"order": "spins opposed in none of the Mn–Mn pairs at 2.82 Å, all at 3.77 Å, none of the other Mn–Mn pairs at 3.98 Å and none of the bridged Mn–Mn pairs at 3.98 Å", "energy_meV_per_magnetic_atom": -70}, {"order": "spins opposed in half of the Mn–Mn pairs at 2.82 Å, none at 3.77 Å, all of the other Mn–Mn pairs at 3.98 Å and all of the bridged Mn–Mn pairs at 3.98 Å", "energy_meV_per_magnetic_atom": -61}, {"order": "parallel spins", "energy_meV_per_magnetic_atom": 0}]}, "ground_state": {"method": "r²SCAN", "program": "dft", "energy_above_hull_meV_per_atom": 0}, "notes_on_the_results": {"notes": ["By their coarse meshes of k-points, the list's energies can be several meV off.", "Spins are opposed in all of the Mn–Mn pairs at 2.79 Å and in all at 3.79 Å. The pairs that N bridges at over 140° are Mn–N–Mn at 3.95 Å (180°), all parallel.", "This is the lowest state found from nine collinear starts. The list's distances and energies, per Mn, are from rougher runs with fewer k-points, on the structure relaxed from parallel spins. With the two compared states relaxed and with the full k-points, this state lies 119 meV per Mn below parallel spins. The list leaves out further states, from −15.0 up."]}}